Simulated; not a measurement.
{"formula": "CaCoOS", "space_group": "P6_3mc", "property": "lattice thermal conductivity", "of": {"temperature_K": 300}, "method": {"name": "the phonons' Boltzmann equation with three-phonon, four-phonon and isotope scattering but none by spins, and wave-like tunnelling between branches, on forces from r²SCAN", "program": "The DFT code, phono3py 4.13 and FourPhonon 1.3, with our own scripts for the force constants", "known_error": "In our test of r²SCAN near 300 K on 44 crystals that are bonded in three dimensions, it lay typically 13% above single crystals' measured values and 50% above polycrystals', and one in ten was off by a factor of 2. None of those was a metal or a magnet, or held hydrogen."}, "notes": ["The crystal is taken as perfectly ordered, and any mixing of its elements on one kind of site, as in a solid solution, would usually lower the conductivity, and greatly if their masses differ widely.", "The conductivity is a mean over directions, for the perfect lattice as it is at 0 K, whether or not that survives to this temperature.", "The force constants were fitted to the forces in 28 randomly displaced supercells, with Born charges found by perturbation theory with PBEsol+U, on the crystal as relaxed in that, with a U of 3.32 eV on Co.", "The strongest bonds set the cubic forces' share, which says little of a loosely held atom.", "The carriers' medians are weighted by the heat that each mode carries, and that of the free path needn't be the product of the other two. These medians follow whichever modes still carry the heat, so more scattering can raise them.", "Branches are counted from the lowest at each wavevector.", "The phonons' mesh has 1,445 wavevectors, and a listed mode's share of the heat is that of all its equivalent wavevectors together. The modes nearest Γ also stand for the longer waves that the mesh misses, so their shares, and those of the lowest frequencies, depend on the mesh.", "Tunnelling between branches is in the conductivity, and is left out of the shares of the heat and of the medians.", "The grains' walls are taken to scatter every phonon. The values by axis within one grain have the bulk crystal's tunnelling.", "The heat capacity and the diffusivity too are the vibrations' alone.", "Wavevectors q are in the reciprocal axes of the conventional cell.", "The remaining notes are on the crystal's structure and ground state.", "r²SCAN can choose the wrong magnetic order, or give one to a crystal that really has none."], "caution": "The crystal's structure or ground state is in some doubt; see the notes after the results.", "values": {"conductivity_W_per_m_K": 9.1, "conductivity_by_axis_W_per_m_K": {"a": 10, "b": 10, "c": 6.7}, "isotopically_pure_conductivity_W_per_m_K": 9.2, "conductivity_in_100_nm_grains_W_per_m_K": 6.2, "conductivity_by_axis_within_one_100_nm_grain_W_per_m_K": {"a": 7.2, "b": 7.2, "c": 4.2}, "frequency_below_which_heat_is_carried_in_100_nm_grains_cm-1": {"50%": 102, "90%": 208}, "percent_of_heat_by_the_lowest_three_branches_in_100_nm_grains": 48, "lattice_thermal_diffusivity_mm2_per_s": 4.3, "isochoric_heat_capacity_MJ_per_m3_K": 2.15, "heat_carriers": {"median_free_path_nm": 26, "median_speed_km_per_s": 2.9, "median_lifetime_ps": 8.1, "percent_of_heat_capacity_that_carries_half_the_heat": 2.3}, "frequency_below_which_heat_is_carried_cm-1": {"50%": 79, "90%": 177}, "percent_of_heat_by_frequency_cm-1": {"0 to 50": 31, "50 to 100": 31, "100 to 150": 20, "150 to 200": 10, "200 to 250": 2, "250 to 300": 2, "over 300": 3}, "percent_of_heat_by_branch": {"1": 24, "2": 16, "3": 20, "4": 6, "5": 8, "6": 4, "7 to 24": 22}, "modes_that_carry_the_most_heat": [{"branch": 1, "at": "q = (1/17, 0, 0)", "equivalent_wavevectors": 6, "frequency_cm-1": 20, "speed_km_per_s": 3.2, "lifetime_ps": 160, "percent_of_heat": 4.2}, {"branch": 1, "at": "q = (1/17, 0, 1/5)", "equivalent_wavevectors": 12, "frequency_cm-1": 24, "speed_km_per_s": 2.9, "lifetime_ps": 110, "percent_of_heat": 4.1}, {"branch": 3, "at": "q = (1/17, 0, 0)", "equivalent_wavevectors": 6, "frequency_cm-1": 36, "speed_km_per_s": 5.9, "lifetime_ps": 40, "percent_of_heat": 3.5}, {"branch": 3, "at": "q = (1/17, 0, 1/5)", "equivalent_wavevectors": 12, "frequency_cm-1": 50, "speed_km_per_s": 5.8, "lifetime_ps": 21, "percent_of_heat": 3.1}, {"branch": 2, "at": "q = (1/17, 0, 1/5)", "equivalent_wavevectors": 12, "frequency_cm-1": 28, "speed_km_per_s": 3.2, "lifetime_ps": 41, "percent_of_heat": 1.9}, {"branch": 2, "at": "q = (1/17, 0, 0)", "equivalent_wavevectors": 6, "frequency_cm-1": 20, "speed_km_per_s": 3.3, "lifetime_ps": 63, "percent_of_heat": 1.8}, {"branch": 1, "at": "q = (1/17, 1/17, 1/5)", "equivalent_wavevectors": 12, "frequency_cm-1": 34, "speed_km_per_s": 2.9, "lifetime_ps": 39, "percent_of_heat": 1.2}, {"branch": 3, "at": "q = (0, 0, 1/5)", "equivalent_wavevectors": 2, "frequency_cm-1": 32, "speed_km_per_s": 5.2, "lifetime_ps": 47, "percent_of_heat": 1.2}], "heat_capacity_weighted_anharmonic_linewidth_percent_of_frequency": 1.2, "cubic_forces_at_classical_thermal_displacements_percent_of_harmonic": 20, "four_phonon_percent_of_heat_carrying_phonons_scattering": 8, "tunnelling_percent_of_conductivity": 1}, "structure": {"cell": {"a": 3.744, "c": 10.954}, "sites": [["Ca", "2b", "1/3", "2/3", 0], ["Co", "2a", 0, 0, 0.2341], ["O", "2a", 0, 0, 0.0641], ["S", "2b", "1/3", "2/3", 0.307]], "relaxed_in": "r²SCAN", "starting_structure": "a calculated one from the Open Quantum Materials Database"}, "ground_state": {"method": "r²SCAN", "program": "dft", "energy_above_hull_meV_per_atom": 0, "magnetic_order": "antiferromagnetic"}, "notes_on_the_results": {"notes": ["The forces are those of the antiferromagnetic state that was calculated, at 0 K. Its spins then have less symmetry than the crystal, so the fit averages the force constants over their domains, and misses the harmonic forces by 2.3%. Heat that the spins carry is left out, and so is their scattering of phonons. That scattering would lower the lattice's part, above all where the spins are disordered. In our test at 300 K, MnF₂, MnO and MnTe, and NiO and Fe₂O₃ with a U, came out at 0.7 to 1.4 times their measured conductivities, but Cr₂O₃ at 3.4 times.", "The conductivity would be 10% higher without four-phonon scattering, and 4% lower in the relaxation-time approximation.", "Our own correction for the longest sound waves, which phono3py's mesh samples poorly, gives 9% of the conductivity.", "By the fitted force constants, the lowest optical mode at Γ is 80 cm⁻¹, moving the atoms mostly perpendicular to c, with 61% of its kinetic energy on Co and 28% on S; and the lowest mode of the waves that double the cell, at A, is 48 cm⁻¹, moving the atoms mostly perpendicular to c, with 43% of its kinetic energy on Co, 26% on Ca and 22% on S.", "A separate calculation of its harmonic spectrum, by frozen waves, found no imaginary mode at its own wavevectors.", "The remaining notes are on the crystal's structure and ground state.", "A non-collinear magnetic order, of which none was calculated, is likely to be lower.", "Without a U, the gap in r²SCAN of a compound with moments on an open d shell can be several times too narrow."]}, "run_times": {"this_property": ["Drawing of randomly displaced supercells: 2 s on 4 vCPUs (AMD EPYC).", "r²SCAN single point, 32 runs (spin-polarised): from 67 s (128 atoms, 3 k-points) to 7.4 min (160 atoms, 9 k-points) on 16 vCPUs (AMD EPYC), summing to 86 min.", "PBEsol+U single point, 2 runs (32 atoms, 24 k-points, spin-polarised): 47 to 53 s each on 4 vCPUs (AMD EPYC).", "PBEsol+U single point (32 atoms, 90 k-points, spin-polarised): 29 s on 16 vCPUs (AMD EPYC).", "PBEsol+U search for the lowest filling of the orbitals (32 atoms, 8 k-points, spin-polarised, light settings): 25 s on 4 vCPUs (AMD EPYC).", "PBEsol+U relaxation (32 atoms, 24 k-points, spin-polarised, 6 steps): 28 s on 16 vCPUs (AMD EPYC).", "PBEsol+U single point with band energies, 3 runs (32 atoms, 90 k-points, spin-polarised): from 45 s (bands at 7 k-points) to 91 s (bands at 45 k-points) on 16 vCPUs (AMD EPYC), summing to 3.1 min.", "PBEsol+U DFPT permittivity and Born charges with their ground state (32 atoms, 36 k-points, 144-point k-mesh for the field's response in a reduced basis, spin-polarised): 13 min on 16 vCPUs (AMD EPYC).", "phono3py and FourPhonon, phonon Boltzmann transport with three-phonon scattering and randomly sampled four-phonon processes, after a fit of force constants to given forces (8 atoms, 1,445 three-phonon q-points): 2.8 min on 16 vCPUs (Intel Xeon).", "Together these used 28 vCPU-hours."]}}